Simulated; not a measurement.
{"fragment": "Br2", "formula": "Br2", "face": "Mo₃Si(110)", "about": "Part of a network of reactions for the thermal atomic layer deposition of Mo3Si on itself. The slab was cut from the crystal at rev-vdW-DF2's lattice (a = 4.891 Å), and is 6.7 Å thick, with its lowest 44% of atoms held and Si outermost. In rev-vdW-DF2 it had the lowest surface energy of 15 endings of 5 low-index faces that aren't polar, each in its smallest cell, at chemical potentials midway between those of the film's equilibria with its two neighbouring solids. In rev-vdW-DF2's tests of this slab with Cl, CO and an adatom, a finer k-mesh than the energies' moved an energy of adsorption by up to 0.008 eV (0.5%), a wider cell (where the site was the same) by 0.005 eV (0.3%), and more held layers by 0.05 eV (3.1%), where the percentages are of those energies' mean size.", "method": "Plane-wave PAW DFT. rev-vdW-DF2 made the structures and vibrations, from starts that learned potentials proposed, and r²SCAN+rVV10, optB88-vdW and RPBE are single points on those structures. optB88-vdW is close kin to rev-vdW-DF2, so their agreement shows little, and RPBE has no dispersion, so it binds large fragments too weakly. A star marks what is adsorbed. Each fragment is alone in its cell on a clean face, where a film that grows is crowded and rough. Energies are electronic, with no zero-point energy unless they say so. The slab is Mo48Si24, with its lowest 32 atoms held, in a cell of 1.35 nm² by 22.5 Å, with a dipole correction. Its k-mesh is 2×2 shifted for structures and 3×3 shifted for energies, which are extrapolated from a Gaussian smearing of 0.2 eV. Each energy had a search for lower electronic states. rev-vdW-DF2's also tested for a magnet, and the other methods have spin only where it found one. Free molecules and solids were relaxed in rev-vdW-DF2 too, in cells and meshes of their own, and each method has one cutoff for them and the slab. Atoms count as bonded within 1.22 times the sum of their covalent radii plus 0.1 Å, and hollows of different stacking aren't told apart. Wavenumbers are with the slab held still, so by the reduced mass the stretch of a bond to one of its atoms is too low, by up to about half where that atom is much the lighter.", "search": "The learned potential PET-MAD relaxed 40 starts, which were made by docking it at random sites. Another learned potential relaxed 48 more starts. DFT relaxed 2 of the proposed structures.", "known_errors": ["Against 9 binding energies of H, O and small molecules on Ru, Rh and Ir, derived from measurements, the mean absolute error was 0.33 eV (29% of the mean size) in rev-vdW-DF2, 0.49 (43%) in r²SCAN+rVV10, 0.33 (29%) in optB88-vdW and 0.29 (25%) in RPBE. In rev-vdW-DF2, all of them were too strong. RPBE's error is mostly that of NH₃ and two alkanes, which it binds too weakly or not at all. In rev-vdW-DF2, 7 differences between them of over 0.2 eV (0.61 on average) were 25% off, and 100% had the right sign. So rev-vdW-DF2 missed our pass mark (0.2 eV and 25%, with differences under 50% off and 85% right in sign). Trends between faces are barely tested. No measured case had a halogen, a precursor or a large ligand, or was on Mo or a compound.", "A random 75 early fragments were searched again, about three times as hard and from another seed. In rev-vdW-DF2 that found a state over 0.1 eV lower (3% of a mean formation energy) in 6 of them, by at most 0.8 eV. The larger ones among them had had about 50 to 65 starts on PET-MAD, where later ones have 112."], "first_starts_that_became_something_else_on_PET-MAD": {"2 Br*": 40}, "outcome": "No minimum was found in which it stays whole. In rev-vdW-DF2 the lowest of its starts relaxed to 2 Br*.", "run_times": ["a search for a fragment's poses with the learned potential PET-MAD (74 atoms): 133 s on 16 vCPUs (AMD EPYC).", "relaxations with a learned potential, and not DFT (74 atoms): 9 s on one shared H100.", "rev-vdW-DF2 relaxation of a slab, 3 runs (72 to 74 atoms): 31 to 88 s each on 16 vCPUs (AMD EPYC).", "rev-vdW-DF2 single point on a slab, with a search for lower electronic states, 2 runs (72 atoms): 19 to 259 s each on 16 vCPUs (AMD EPYC).", "r²SCAN+rVV10 single point on a slab, with a search for lower electronic states (72 atoms): 95 s on 16 vCPUs (AMD EPYC).", "optB88-vdW single point on a slab, with a search for lower electronic states (72 atoms): 30 s on 16 vCPUs (AMD EPYC).", "RPBE single point on a slab, with a search for lower electronic states (72 atoms): 39 s on 16 vCPUs (AMD EPYC)."]}